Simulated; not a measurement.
{"formula": "ZnBe2F6", "space_group": "C2/c", "property": "spin–orbit splittings at the band edges", "method": {"name": "r²SCAN with spin–orbit coupling", "program": "dft", "known_error": "In our tests on 11 semiconductors with no atom heavier than tellurium, r²SCAN's split-off energies were typically 5% under the measured ones (in Carrier and Wei, arXiv:cond-mat/0403409), while its gaps are usually too narrow, and its spin splittings have had only one test against measurement (Sakano et al., arXiv:1205.3005)."}, "notes": ["The bands, and so the gap, were made self-consistent with spin–orbit coupling, with no atom moved.", "The crystal has an inversion, which with time reversal keeps every level twofold, so no band's spins are split.", "Coordinates of k are in the reciprocal axes of the conventional cell.", "The remaining notes are on the crystal's structure and ground state.", "The gap of a halide in r²SCAN is typically 25 to 35% too narrow, by our tests."], "structure": {"cell": {"a": 9.472, "b": 8.679, "c": 5.133, "beta": 109.08}, "sites": [["Zn", "4e", 0, 0.1119, 0.25], ["Be", "8f", 0.1998, 0.4175, 0.2347], ["F", "8f", 0.1228, 0.0712, 0.6534], ["F", "8f", 0.1452, 0.4924, 0.4598], ["F", "8f", 0.1486, 0.2501, 0.1933]], "relaxed_in": "r²SCAN", "starting_structure": "a calculated one from the Alexandria database"}, "values": {"r²SCAN_gap_without_the_coupling_eV": 6.7, "r²SCAN_gap_with_the_coupling_eV": 6.7, "valence_top_at": "near k = (1, 0, −0.25)", "conduction_bottom_at": "Γ", "valence_spin_splitting_meV": 0, "valence_spin_splitting_coefficient_α_eV_Å": 0, "conduction_spin_splitting_meV": 0, "conduction_spin_splitting_coefficient_α_eV_Å": 0}, "ground_state": {"method": "r²SCAN", "program": "dft", "energy_above_hull_meV_per_atom": 18, "magnetic_order": "none"}, "notes_on_the_results": {"notes": ["Without the coupling, neither edge is a threefold level that lies clear of the other bands, so no split-off energy is given."]}, "run_times": {"this_property": ["r²SCAN+SOC single point with band energies (18 atoms, 48 k-points, with a search for the band edges over many further k-points): 15 s on 16 vCPUs (Intel Xeon)."]}}